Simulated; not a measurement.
{"formula": "Cu2ZnIn2S5", "space_group": "Cm", "property": "Pockels effect", "method": {"name": "r²SCAN perturbation theory for χ⁽²⁾, the Raman tensors, the Born charges and the vibrations at Γ, in a clamped cell at 0 K and at low optical frequency", "program": "The DFT code, with our own scripts for combining those by Veithen, Gonze and Ghosez's formula", "known_error": "The error of these figures isn't known, since our tests against measurement counted no such run."}, "notes": ["Copper's filled 3d levels lie too high in r²SCAN, which often makes the gap far too narrow, so the electrons' response may be several times too large.", "The remaining notes are on the crystal's structure and ground state.", "r²SCAN puts Cu's and Ag's filled d levels too high, so such a compound's gap is typically 0.6 to 1.1 eV too narrow, and can close."], "caution": "Some of these results are doubtful; see the notes after them.", "structure": {"cell": {"a": 20.263, "b": 3.91, "c": 5.477, "beta": 105.68}, "sites": [["Cu", "2a", 0, 0, 0], ["Cu", "2a", 0.1998, 0, 0.2017], ["Zn", "2a", 0.4062, 0, 0.4154], ["In", "2a", 0.5965, 0, 0.6031], ["In", "2a", 0.8025, 0, 0.8183], ["S", "2a", 0.1005, 0, 0.3269], ["S", "2a", 0.3004, 0, 0.5311], ["S", "2a", 0.4963, 0, 0.7749], ["S", "2a", 0.7001, 0, 0.98], ["S", "2a", 0.9073, 0, 0.1755]], "relaxed_in": "r²SCAN", "starting_structure": "a calculated one from the Materials Project"}, "values": {"largest_r_pm_per_V": null, "largest_n3r_pm_per_V": null, "largest_n3r_over_the_permittivity_along_the_field_pm_per_V": null}, "ground_state": {"method": "r²SCAN", "program": "dft", "energy_above_hull_meV_per_atom": 12, "magnetic_order": "none"}, "notes_on_the_results": {"notes": ["This run failed a check, so its figures are only in these notes, as calculated, and aren't given as values. In r²SCAN the least direct gap is only 0.32 eV, under our limit of 0.7 eV, below which a response of third order depends strongly on the gap, and may not be converged.", "The electrons' response keeps r²SCAN's own gap, which is about 0.3 eV on its k-mesh, though a mesh can miss the band edges. The cell is clamped, as above its acoustic resonances, so the part that a piezoelectric strain adds is left out.", "r in pm/V, with its electrons' and its ions' parts in brackets, and x along a, y along b and z normal to both: r₅₁ = −1.92 (−0.55, −1.37), r₁₃ = −1.25 (−0.55, −0.70), r₃₁ = −1.02 (−0.28, −0.74), r₄₂ = +0.87 (−0.47, +1.34), r₅₃ = −0.71 (−0.28, −0.43), r₂₃ = +0.57 (−0.49, +1.06), and the other independent entries are smaller.", "The largest coefficient for any polarisation of the light and direction of the field is 2.94 pm/V, for light polarised at θ = 46° from z and φ = 0° from x, and a field at θ = 65° from z and φ = 0° from x. The clamped permittivity along that field is 11.1.", "Of that coefficient, taken as positive, the electrons give +1.60 pm/V and the ions +1.34. The ions' largest parts come from the vibrations at 234 cm⁻¹ (+1.62 pm/V, with its kinetic energy 75% on S and 10% on Cu), 251 cm⁻¹ (+1.12 pm/V, with 84% on S) and 309 cm⁻¹ (−0.78 pm/V, with 80% on S and 13% on Zn).", "The electrons' refractive index n at low frequency is 2.829 for light polarised along b; 2.835 at θ = 67° from z and φ = 0° from x; 2.886 at θ = 23° from z and φ = 180° from x (x lies along a, and z is normal to a and b). A field E changes the refractive index n by −n³rE/2.", "The product n³r reaches 67.4 pm/V, for about the same light and field as r.", "The ratio of n³r to the clamped permittivity along the field reaches 6.07 pm/V, for about the same light and field as r."]}, "run_times": {"this_property": ["r²SCAN DFPT Raman tensors and χ⁽²⁾ with their ground state (10 atoms, 60 k-points, 384-point k-mesh for the density and further k-points of its own for the field's response): 10 min on 16 vCPUs (AMD EPYC).", "r²SCAN DFPT Γ-point phonons, permittivity and Born charges with their ground state (10 atoms, 192 k-points, further k-points of its own for the field's response): 1.8 min on 16 vCPUs (AMD EPYC).", "Together these used 3.2 vCPU-hours."]}}